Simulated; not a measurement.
{"formula": "Ca2BiO2(AsO4)", "space_group": "Cmc2_1", "property": "Seebeck coefficient against doping and temperature", "of": {"carriers": "holes"}, "method": {"name": "Boltzmann equation at a constant relaxation time, on HSE06's bands with spin–orbit coupling, as our own script fitted them to its levels and r²SCAN's", "program": "The DFT code and BoltzTraP2 26.3.1"}, "notes": ["BoltzTraP2 interpolated the bands from 140 k-points that symmetry leaves distinct, and misses further points near the edges by about 1 meV.", "Each mass is that of one parabolic band with as many holes and the same conductivity or Seebeck coefficient.", "The values without an axis are for grains of all orientations side by side.", "While one sign of carrier conducts, the coefficient depends on how the relaxation time changes with energy, and not on its length. The second set of values has scattering in proportion to the density of states, which in doped crystals missed measurements by more, nearly always falling short, and sometimes had the wrong sign.", "Doping only moves the Fermi level in the static crystal's bands, which is crude at 10²¹ per cm³. Phonon drag and polarons are left out, and whether the crystal can be so doped or so heated isn't calculated.", "The remaining notes are on the crystal's structure and ground state.", "With spin–orbit coupling a gap in r²SCAN is usually too narrow, so it needn't be nearer the real one than the gap without."], "caution": "Some of these results are doubtful; see the notes after them.", "values": {"net_doping_per_cm3": [1e+18, 1e+19, 1e+20, 1e+21], "seebeck_coefficient_microvolt_per_K": {"300 K": [738, 540, 342, 154], "600 K": [788, 590, 391, 190], "900 K": [798, 600, 400, 195]}, "seebeck_coefficient_with_scattering_by_density_of_states_microvolt_per_K": {"300 K": [736, 538, 345, 193], "600 K": [827, 629, 431, 232], "900 K": [830, 632, 432, 226]}, "seebeck_coefficient_by_axis_microvolt_per_K": {"a": {"300 K": [712, 513, 314, 104], "600 K": [730, 532, 332, 120], "900 K": [742, 544, 344, 135]}, "b": {"300 K": [672, 474, 274, 66], "600 K": [706, 507, 308, 97], "900 K": [725, 526, 327, 119]}, "c": {"300 K": [784, 585, 388, 193], "600 K": [815, 616, 417, 211], "900 K": [813, 615, 416, 207]}}, "conductivity_over_relaxation_time_1e18_per_ohm_m_s": {"300 K": [0.0035, 0.035, 0.34, 3.2], "600 K": [0.0032, 0.032, 0.31, 3.1], "900 K": [0.0029, 0.029, 0.29, 2.9]}, "conductivity_over_relaxation_time_by_axis_1e18_per_ohm_m_s": {"a": {"300 K": [0.0013, 0.013, 0.13, 1.1], "600 K": [0.00083, 0.0083, 0.082, 0.67], "900 K": [0.00059, 0.0059, 0.058, 0.48]}, "b": {"300 K": [0.0034, 0.034, 0.33, 2.1], "600 K": [0.0017, 0.017, 0.16, 1.2], "900 K": [0.0011, 0.011, 0.1, 0.81]}, "c": {"300 K": [0.0057, 0.057, 0.58, 6.3], "600 K": [0.007, 0.07, 0.7, 7.4], "900 K": [0.0072, 0.072, 0.72, 7.3]}}, "fermi_level_below_the_valence_band_top_eV": {"300 K": [-0.16, -0.1, -0.04, 0.03], "600 K": [-0.37, -0.25, -0.13, 0.0], "900 K": [-0.59, -0.41, -0.23, -0.03]}, "conductivity_mass_in_electron_masses": {"300 K": [8.1, 8.1, 8.2, 8.9], "600 K": [8.9, 8.9, 9.0, 9.2], "900 K": [9.6, 9.6, 9.6, 9.8]}, "seebeck_mass_in_electron_masses": {"300 K": [6.6, 6.6, 6.6, 6.4], "600 K": [4.9, 4.9, 4.9, 4.4], "900 K": [3.5, 3.5, 3.5, 3.1]}, "highest_power_factor_over_relaxation_time_1e10_W_per_m_K2_s": {"300 K": 7.6, "600 K": 11, "900 K": 11}, "doping_at_that_power_factor_per_cm3": {"300 K": 9e+20, "600 K": 1e+21, "900 K": 1e+21}, "seebeck_coefficient_at_that_power_factor_microvolt_per_K": {"300 K": 166, "600 K": 190, "900 K": 195}, "gap_of_these_bands_eV": 4.16}, "structure": {"cell": {"a": 8.872, "b": 11.927, "c": 5.553}, "sites": [["Ca", "8b", 0.1973, 0.1061, 0], ["Bi", "4a", 0, 0.4099, 0.0096], ["As", "4a", 0, 0.1821, 0.4561], ["O", "4a", 0, 0.0522, 0.3276], ["O", "4a", 0, 0.1823, 0.7599], ["O", "8b", 0.1523, 0.4977, 0.7498], ["O", "8b", 0.1566, 0.2447, 0.344]], "relaxed_in": "r²SCAN", "starting_structure": "a measured one from the Crystallography Open Database"}, "ground_state": {"method": "r²SCAN", "program": "dft", "energy_above_hull_meV_per_atom": 0, "magnetic_order": "none"}, "notes_on_the_results": {"notes": ["The holes are so heavy that they may hop rather than move in bands, which the calculation assumes.", "The bands are r²SCAN's, corrected by a fit to HSE06's own levels at 38 k-points. Near the edges the fit misses a point that is left out of it by about 1 meV, on average.", "The bands have a gap of 4.16 eV, against a gap of 3.45 eV in r²SCAN with spin–orbit coupling.", "Within 0.3 eV of their top, the valence bands have maxima at the zone-boundary point k = (0, 1, 0) (one valley). Here k is in the reciprocal axes of the conventional cell. Valleys with a barrier of under 15 meV between them count as one.", "The highest power factor is sought among the dopings of 10¹⁷ to 10²¹ per cm³ that give the coefficient the carriers' own sign, and leave the Fermi level within 0.5 eV of the gap. At 600 and 900 K it is still rising at one of those limits.", "The remaining notes are on the crystal's structure and ground state.", "Without spin–orbit coupling, a wide gap in r²SCAN of an oxide of Bi is typically within about 10% of the measured edge of absorption."], "on_the_method": {"known_error": "In our only tests with gaps over 1 eV in r²SCAN, on three oxides and TiCoSb, whose gaps reach 2.2 eV, it fell short of all 14 measured coefficients, typically by a third."}}, "run_times": {"this_property": ["r²SCAN+SOC single point with band energies, 7 runs (20 atoms, 36 k-points): from 20 s (bands at 8 k-points) to 71 s (bands at 49 k-points) on 16 vCPUs (AMD EPYC), summing to 5.4 min.", "Gaussian-process model of a hybrid's correction to the bands, 3 runs: 1 to 3 s each on 4 vCPUs (AMD EPYC), summing to 6 s.", "HSE06+SOC single point with band energies, 5 runs (20 atoms, 3×3×3 k-mesh, bands at 6 k-points, light settings): 2.6 to 4.2 min each on 32 vCPUs (AMD EPYC), summing to 17 min.", "BoltzTraP2, band interpolation and Boltzmann transport (20 atoms, 12 bands, 140 irreducible k-points): 9 s on 4 vCPUs (AMD EPYC).", "BoltzTraP2, band interpolation and search for valleys (20 atoms, 12 bands, 140 irreducible k-points): 4 s on 4 vCPUs (AMD EPYC).", "Together these used 10 vCPU-hours."]}}